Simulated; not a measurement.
{"formula": "CaSc2VO6", "space_group": "P1", "property": "magnetic ground state among collinear orders", "method": {"name": "r²SCAN+U (U = 1 eV on V)", "program": "dft", "known_error": "On oxides and halides with a U in our tests, it told rightly whether a magnet has a net moment or is an antiferromagnet in 158 of 184, missed measured ordered moments by 0.3 μB on average, and gave an order to 10 of 11 that really have none. Its competing phases and elements may have used one too. Put on one zero, their energies agreed within 0.13 meV per atom in nine of ten, but about one magnetic run in fifty ended in another state."}, "notes": ["The moments are spins alone, and a site's is that within a sphere whose radius is about 0.4 of its atom's shortest bond.", "A label such as O5 counts that element's sites, in the structure's order.", "A U can give moments to a compound with one d electron that really has none, as it does the metal SrVO₃, and VO₂, whose ions really pair."], "caution": "Some of these results are doubtful; see the notes after them.", "structure": {"cell": {"a": 5.295, "b": 5.345, "c": 5.648, "alpha": 61.93, "beta": 62.82, "gamma": 60.61}, "sites": [["Ca", "1a", 0, 0, 0], ["Sc", "1a", 0.217, 0.2121, 0.3458], ["Sc", "1a", 0.7186, 0.7298, 0.8235], ["V", "1a", 0.5182, 0.527, 0.4357], ["O", "1a", 0.1313, 0.7916, 0.6227], ["O", "1a", 0.3564, 0.5729, 0.1585], ["O", "1a", 0.4289, 0.1395, 0.6307], ["O", "1a", 0.5697, 0.912, 0.1523], ["O", "1a", 0.7698, 0.4417, 0.6241], ["O", "1a", 0.9065, 0.3618, 0.1507]], "relaxed_in": "r²SCAN+U (U = 1 eV on V)", "starting_structure": "a calculated one from the Alexandria database"}, "values": {"magnetic_order": "ferromagnetic", "kind_of_order_is_decided_in_this_method": false, "net_moment_μB_per_formula_unit": 1.0, "magnetisation_T": 0.099, "site_moments_μB": {"V": 0.78, "O5": -0.04}, "list_of_orders": [{"order": "parallel spins", "energy_meV_per_magnetic_atom": 0}, {"order": "spins opposed in all of the V–V pairs at 5.29 Å, all at 5.35 Å, half at 5.66 Å and none at 5.71 Å", "energy_meV_per_magnetic_atom": 0.3}, {"order": "spins opposed in all of the V–V pairs at 5.29 Å, all at 5.35 Å, half at 5.66 Å and all at 5.71 Å", "energy_meV_per_magnetic_atom": 0.5}, {"order": "spins opposed in none of the V–V pairs at 5.29 Å, all at 5.35 Å, half at 5.66 Å and none at 5.71 Å", "energy_meV_per_magnetic_atom": 0.6}]}, "ground_state": {"method": "r²SCAN+U", "program": "dft", "energy_above_hull_meV_per_atom": 94}, "notes_on_the_results": {"notes": ["By their coarse meshes of k-points, the list's energies can be several meV off.", "The lowest orders that were compared lie within 1 meV per magnetic atom of each other, so in this method the crystal would order only below about 10 K, if at all, unless other pairs of spins couple more strongly.", "The magnetic order is undecided, since the lowest states are too close to rank with confidence. One of them has opposed spins and no net moment, and the values are for another.", "This is the lowest state found from nine collinear starts. The list's distances and energies, per V, are from rougher runs with fewer k-points, on the structure relaxed from parallel spins. With the full k-points, and relaxed only where that promised a gain, the best other state lies 0.3 meV per V higher. The gap depends on the order: in r²SCAN+U and on the same k-points, another state, with opposed spins and no net moment, has a gap that is 0.10 eV wider. The list leaves out further states, from +0.6 up.", "The electrons with a U may settle in several states, and this is the lowest that a search found in this cell."]}}